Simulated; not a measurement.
{"formula": "CsTlPdBr4", "space_group": "Pmmm", "property": "band gap", "method": {"name": "HSE06, without phonons or spin–orbit coupling, but for the values that name the coupling", "program": "dft", "known_error": "In our tests on nine compounds of Pd, Pt or Ir without moments, none an oxide, fluoride or chloride, HSE06 missed the measured gap by 0.3 eV on average, either way."}, "notes": ["HSE06's band edges were sought on its k-mesh, at points where the ground state's bands lie at or near their edges, and where its own levels pointed to a narrower gap. So a place that symmetry doesn't fix is usually taken from those bands, and is only rough.", "The change that spin–orbit coupling makes to the gap is from HSE06 made self-consistent with it.", "In our tests on five halides of Tl or Pb, HSE06's gap with the coupling was 0.4 to 1.0 eV narrower than the measured one.", "Coordinates of k are in the reciprocal axes of the conventional cell."], "structure": {"cell": {"a": 4.473, "b": 7.353, "c": 7.883}, "sites": [["Cs", "1a", 0, 0, 0], ["Tl", "1g", 0, 0.5, 0.5], ["Pd", "1d", 0.5, 0, 0.5], ["Br", "4v", 0.5, 0.2386, 0.282]], "relaxed_in": "r²SCAN+rVV10", "starting_structure": "a calculated one from the Open Quantum Materials Database"}, "values": {"band_gap_eV": 2.3, "gap_type": "indirect", "valence_top_at": "near k = (0.25, 0.5, 0.5)", "conduction_bottom_at": "zone-boundary point k = (0, 0.5, 0.5)", "least_direct_gap_eV": 2.35, "least_direct_gap_at": "near k = (0.19, 0.5, 0.5)", "band_gap_with_spin_orbit_eV": 2.28, "least_direct_gap_with_spin_orbit_eV": 2.32}, "ground_state": {"method": "r²SCAN+rVV10", "program": "dft", "energy_above_hull_meV_per_atom": 36, "band_gap_eV": 1.36, "band_gap_with_spin_orbit_eV": 1.27, "magnetic_order": "none"}, "run_times": {"this_property": ["HSE06 single point with band energies, 2 runs (7 atoms): 8 s (16 k-points, bands at 2 k-points) and 23 s (72 k-points, bands at 6 k-points) on 16 vCPUs (Intel Xeon).", "HSE06+SOC single point with band energies (7 atoms, 16 k-points, bands at 2 k-points): 30 s on 16 vCPUs (AMD EPYC).", "Together these used 16 vCPU-minutes."]}}